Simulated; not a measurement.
{"formula": "FeWO4", "space_group": "Pbcn", "property": "magnetic ground state among collinear orders", "method": {"name": "r²SCAN+U (U = 2.5 eV on Fe and 3 eV on W)", "program": "dft", "known_error": "On oxides and halides with a U in our tests, it told rightly whether a magnet has a net moment or is an antiferromagnet in 158 of 184, missed measured ordered moments by 0.3 μB on average, and gave an order to 10 of 11 that really have none. Its competing phases and elements may have used any of our builds. Put on one zero, their energies agreed within 0.13 meV per atom in nine of ten, but about one magnetic run in fifty ended in another state."}, "notes": ["The moments are spins alone, and a site's is that within a sphere whose radius is about 0.4 of its atom's shortest bond.", "The values with spin–orbit coupling rest on a further run, with no atom moved and the spins started along c. All the others leave it out.", "In our tests on oxides, the gap in r²SCAN with a U missed measured ones by 0.5 eV on average, and was about as often too wide as too narrow.", "With spin–orbit coupling a gap in r²SCAN+U is usually too narrow, so it needn't be nearer the real one than the gap without."], "caution": "Some of these results are doubtful; see the notes after them.", "values": {"magnetic_order": "antiferromagnetic", "kind_of_order_is_decided_in_this_method": true, "net_moment_μB_per_formula_unit": 0.0, "site_moments_μB": {"Fe": [3.47, -3.47]}, "with_spin_orbit": {"sizes_of_spin_moments_μB": {"Fe": 3.46}}, "without_it_on_the_same_k_points": {"sizes_of_spin_moments_μB": {"Fe": 3.47}}, "list_of_orders": [{"order": "the ground state's order (spins opposed in all of the Fe–Fe pairs at 3.70 Å, none at 5.08 Å and none at 5.71 Å)", "energy_meV_per_magnetic_atom": -7.7}, {"order": "spins opposed in all of the Fe–Fe pairs at 3.70 Å, half at 5.08 Å and none at 5.71 Å", "energy_meV_per_magnetic_atom": -7.6}, {"order": "spins opposed in all of the Fe–Fe pairs at 3.70 Å, all at 5.08 Å and none at 5.71 Å", "energy_meV_per_magnetic_atom": -7.6}, {"order": "spins opposed in half of the Fe–Fe pairs at 3.70 Å, all at 5.08 Å and all at 5.71 Å", "energy_meV_per_magnetic_atom": -4.9}, {"order": "parallel spins", "energy_meV_per_magnetic_atom": 0}]}, "structure": {"cell": {"a": 4.708, "b": 5.71, "c": 10.152}, "sites": [["Fe", "4a", 0, 0, 0], ["W", "4c", 0, 0.3715, 0.25], ["O", "8d", 0.1918, 0.2965, 0.0958], ["O", "8d", 0.2429, 0.0701, 0.3215]], "relaxed_in": "r²SCAN+U (U = 2.5 eV on Fe and 3 eV on W)", "starting_structure": "a calculated one from the Alexandria database"}, "ground_state": {"method": "r²SCAN+U", "program": "dft", "energy_above_hull_meV_per_atom": 41}, "notes_on_the_results": {"notes": ["By their coarse meshes of k-points, the list's energies can be several meV off.", "The crystal lies 41 meV per atom above another structure of this formula, a measured one (COD 9008124) in space group P2/c.", "Spins are opposed in all of the Fe–Fe pairs at 3.70 Å and in none at 4.71 Å. The spins form alternating (010) layers, 2.9 Å apart.", "This is the lowest state found from 17 collinear starts. The list's distances and energies, per Fe, are from rougher runs with fewer k-points, on the structure relaxed from parallel spins. With the full k-points, and relaxed only where that promised a gain, this state lies 7.7 meV per Fe below parallel spins. Relaxing this order promised next to no gain, so its structure is the one to which the parallel start relaxed. The list leaves out further states, from −4.6 up.", "The electrons with a U may settle in several states, and this is the lowest that a search found in this cell."]}}